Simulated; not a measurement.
{"formula": "Cu14GaSi", "space_group": "Amm2", "property": "electric field gradients and quadrupole couplings", "method": {"name": "r²SCAN", "program": "dft", "known_error": "In our tests on 74 crystals, 83 quadrupole couplings of various elements lay typically 10% from the measured ones, and within 25% four times in five, though small ones can be far off."}, "caution": "Some of these results are doubtful; see the notes after them.", "structure": {"cell": {"a": 8.264, "b": 5.188, "c": 8.73}, "sites": [["Cu", "2a", 0, 0, 0], ["Cu", "2a", 0, 0, 0.4997], ["Cu", "4c", 0.2447, 0, 0.6713], ["Cu", "4c", 0.2501, 0, 0.1719], ["Cu", "4d", 0, 0.2485, 0.2502], ["Cu", "4e", 0.5, 0.2486, 0.5919], ["Cu", "8f", 0.2495, 0.2478, 0.4214], ["Ga", "2b", 0.5, 0, 0.8413], ["Si", "2b", 0.5, 0, 0.3419]], "relaxed_in": "r²SCAN", "starting_structure": "a calculated one from the Alexandria database"}, "values": {"sites": null}, "ground_state": {"method": "r²SCAN", "program": "dft", "energy_above_hull_meV_per_atom": 42, "magnetic_order": "none"}, "notes_on_the_results": {"notes": ["The gradients are for atoms at rest. Vzz is the tensor's principal value of largest size, in 10²¹ V/m², and η its asymmetry. C_Q is the size of eQVzz/h, for ⁶³Cu, which has spin 3/2 and Q = −220 mb (Stone, IAEA, INDC(NDS)-0833, 2021). A site's number counts its element's sites in the structure's order. None is given as a value, since a gradient at Cu didn't settle.", "The gradient at Cu1 didn't settle, since its Vzz of about −0.34 changes by 0.14 on a coarser mesh of k-points.", "The gradient at Cu2 didn't settle, since its Vzz of about −0.38 changes by 0.14 on a coarser mesh of k-points.", "At Cu3, Vzz = +0.71 along its bonds to Cu and Ga and η = 0.54, so ⁶³Cu has C_Q = 3.78 MHz and its NQR line at 1.98 MHz. A coarser mesh of k-points changes it by 12%.", "At Cu4, Vzz = +0.91 along its bonds to Cu and Si and η = 0.02, so ⁶³Cu has C_Q = 4.83 MHz and its NQR line at 2.41 MHz. A coarser mesh of k-points changes it by 8%.", "The gradient at Cu5 didn't settle, since its Vzz of about +0.25 changes by 0.18 on a coarser mesh of k-points.", "At Cu6, Vzz = +2.51 at 26° to its shortest bond (to Si) and η = 0.91, so ⁶³Cu has C_Q = 13.4 MHz and its NQR line at 7.54 MHz. A coarser mesh of k-points changes it by 10%.", "At Cu7, Vzz = +1.39 at 33° to its shortest bond (to Cu) and η = 0.81, so ⁶³Cu has C_Q = 7.41 MHz and its NQR line at 4.09 MHz. A coarser mesh of k-points changes it by 12%.", "By Löwdin's projections, Cu4's d orbitals hold 9.79 electrons, and dxy + dx²−y² − (dxz + dyz)/2 − dz² is +0.02, with z along the axis of Vzz; Cu6's d orbitals hold 9.75 electrons, and dxy + dx²−y² − (dxz + dyz)/2 − dz² is +0.05, with z along the axis of Vzz; Cu7's d orbitals hold 9.77 electrons, and dxy + dx²−y² − (dxz + dyz)/2 − dz² is +0.02, with z along the axis of Vzz. These counts move charge from anions to cations, so they compare only between sites with like neighbours, and to about 0.03 electron. A positive imbalance makes Vzz more positive, but uneven p orbitals, which aren't counted, often outweigh it.", "Vzz at other sites: Ga +2.32, Si +1.16.", "At another element's site that isn't called unsure, a coarser mesh of k-points may change the gradient by up to a quarter, or by 0.04 × 10²¹ V/m² where it is small."]}, "run_times": {"this_property": ["r²SCAN single point with electric field gradients, 2 runs (16 atoms): 41 s (500 k-points) and 82 s (960 k-points) on 16 vCPUs (Intel Xeon).", "r²SCAN single point (16 atoms, 1,152 k-points): 2.3 min on 16 vCPUs (Intel Xeon).", "Together these used 69 vCPU-minutes."]}}